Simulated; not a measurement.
{"formula": "WB", "space_group": "I4_1/amd", "property": "pair of antisites", "of": {"defect": "B and W on each other's sites", "ends_as": "another defect, in which an exchanged atom lies far from the site that it was given", "charge": 0}, "method": {"name": "r²SCAN supercell, relaxed in a fixed cell", "program": "dft", "known_error": "It wasn't checked against measurement; in seven tests a larger cell changed it by up to 0.34 eV, and may change it by more where the two atoms aren't neighbours or leave their sites."}, "notes": ["Two nearby atoms of unlike elements, from among B and W, were exchanged in a supercell of 72 atoms that repeats every 9.4 Å, and all atoms were relaxed in the fixed cell.", "The values leave out spin–orbit coupling."], "caution": "Some of these results are doubtful; see the notes after them.", "values": {"energy_to_exchange_two_nearby_atoms_eV": 8.73}, "structure": {"origin_choice": 2, "cell": {"a": 3.129, "c": 16.891}, "sites": [["W", "8e", 0, 0.25, 0.0719], ["B", "8e", 0, 0.25, 0.2188]], "relaxed_in": "r²SCAN", "starting_structure": "a measured one from the Crystallography Open Database"}, "ground_state": {"method": "r²SCAN", "program": "dft", "energy_above_hull_meV_per_atom": 0, "magnetic_order": "none"}, "notes_on_the_results": {"notes": ["The cheapest pair that stays exchanged is B–W (3.91 Å), whose exchange takes 8.73 eV.", "The exchanged W ends 1.0 Å and the exchanged B ends 1.0 Å from the site that it was given, so the energy is that of what the swap turns into, and not of a plain pair of antisites. The distances that shorten by 0.4 Å or more, to under 3.6 Å, are 2 B–W from 2.85 to 2.26 Å, 2 W–W from 3.89 to 3.03 Å, 1 B–B from 2.32 to 1.59 Å, 1 B–W from 3.13 to 2.34 Å, 2 B–W from 2.85 to 2.38 Å, 1 B–B from 2.48 to 1.69 Å and 17 more, which may include new bonds. Besides, 2 B and 1 W move by 1.0 to 1.6 Å.", "A learned potential (PET-OMat) gave DFT its first guess. It also pushed the atoms around this pair to look for other minima, and the lowest that it reached in that way led DFT to a higher form. Also relaxed: B–W (3.91 Å) from a pushed guess, 0.15 eV higher. B–W (2.32 Å), B–W (2.34 Å) and B–W (2.48 Å) don't count, since on relaxing one of the two atoms goes back to its own site. Further pairs were relaxed only with that potential, which puts B–W (3.99 Å) and B–W (3.87 Å) higher, though it can misrank them."]}, "run_times": {"this_property": ["The learned potential PET-OMat, relaxations of a supercell with an antisite pair, 2 runs (72 atoms, 3 defect positions): 27 to 59 s each on 16 vCPUs.", "r²SCAN relaxation in a fixed cell, 6 runs (72 atoms, 3×3×3 k-mesh): from 4.3 min (4 steps) to 24 min (18 steps) on 16 vCPUs, summing to 76 min.", "r²SCAN single point, 12 runs: from 10 s (8 atoms, 1,800 k-points) to 11 min (72 atoms, 200 k-points) on 16 vCPUs, summing to 42 min.", "r²SCAN single point (8 atoms, 243 k-points): 3 s on 4 vCPUs (Intel Xeon).", "Together these used 32 vCPU-hours.", "Its runs, timed or not, include those on the perfect crystal."]}}